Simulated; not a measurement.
{"series": "Substitutes for Ga, and its vacancy, at the 30° Shockley partial (Ga core) in GaAs", "what_changes": "the defect", "about": "These values are gathered from the members' own records, and the series may have further members that aren't given here. A pair of members is compared in the methods that have both. The methods disagree on it if two put it in opposite orders, each by more than any stated margin, and it's otherwise too close to tell if one is within that margin. Signs are counted likewise. A percentage is null where the mean size is within the margin. Agreement between methods doesn't show that they're right.", "quantities": [{"quantity": "the binding energy at the best place found, with the Fermi level at mid-gap unless a note says otherwise, in eV (positive for attraction)", "methods_and_checks": ["Plane-wave PAW DFT, on periodic arrays of dislocations 1 to 4 nm apart. r²SCAN relaxed the structures, and the other methods are single points. This kind of calculation missed its small check against measurements. In Si, r²SCAN binds neutral O 44% and neutral B 90% more strongly than measured, and neutral Au 53% more weakly, though measurements average over sites. A weaker check of sites, mostly against images of nitride alloys, passed with 9 of 10: in eight cases in GaN, AlN and diamond (four from one experiment) r²SCAN puts the solute on the observed side of the core, as its size alone would, and in GaN it picks the dislocation that gathers more Al, but not the one that gathers more Mg. Binding energies in other hosts, and the charge levels, are unchecked."], "members": [{"member": "vacancy", "note": "Its charge is −1 at the core and −2 in the perfect crystal. Its record lists doubts.", "r²SCAN": 1.61, "HSE06": 1.79, "dielectric-dependent r²SCAN hybrid": 1.69}, {"member": "Be", "note": "Its charge is +1 at the core and −1 in the perfect crystal. Its record lists doubts.", "HSE06": 0.2}, {"member": "B", "r²SCAN": 0.37, "HSE06": 0.38, "dielectric-dependent r²SCAN hybrid": 0.38}, {"member": "C", "note": "Its charge is +1 at the core and +1 in the perfect crystal. The guest has left its site and is bonded to Ga, as when it changes places with a neighbour, both at the core and in the perfect crystal. Its record lists doubts.", "r²SCAN": 1.68, "HSE06": 1.75, "dielectric-dependent r²SCAN hybrid": 1.75}, {"member": "Mg", "note": "Its charge is −1 at the core and −1 in the perfect crystal. Its record lists doubts."}, {"member": "Al", "r²SCAN": 0.04, "HSE06": 0.04, "dielectric-dependent r²SCAN hybrid": 0.04}, {"member": "Si", "note": "Its charge is +1 at the core and +1 in the perfect crystal. Its record lists doubts.", "r²SCAN": 0.64, "HSE06": 0.67, "dielectric-dependent r²SCAN hybrid": 0.67}, {"member": "P", "note": "Its charge is +2 at the core and +1 in the perfect crystal. The guest has left its site and is bonded to Ga, as when it changes places with a neighbour, both at the core and in the perfect crystal. Its record lists doubts.", "r²SCAN": 1.43, "HSE06": 1.56, "dielectric-dependent r²SCAN hybrid": 1.49}, {"member": "Ti", "r²SCAN": 0.41, "HSE06": 0.41, "dielectric-dependent r²SCAN hybrid": 0.42}, {"member": "Cr", "note": "Its charge is −1 at the core and −1 in the perfect crystal. Its record lists doubts.", "r²SCAN": 0.49, "HSE06": 0.53, "dielectric-dependent r²SCAN hybrid": 0.51}, {"member": "Mn", "note": "Its charge is −1 at the core and −1 in the perfect crystal. Its record lists doubts."}, {"member": "Fe", "note": "Its charge is +1 at the core and −1 in the perfect crystal. Its record lists doubts.", "r²SCAN": 0.09}, {"member": "Ni", "note": "Its charge is 0 at the core and −1 in the perfect crystal.", "r²SCAN": 0.42, "HSE06": 0.38, "dielectric-dependent r²SCAN hybrid": 0.33}, {"member": "Cu", "note": "Its charge is 0 at the core and −2 in the perfect crystal.", "r²SCAN": 0.72, "HSE06": 0.9, "dielectric-dependent r²SCAN hybrid": 0.8}, {"member": "Zn", "note": "Its charge is +1 at the core and −1 in the perfect crystal. Its record lists doubts.", "HSE06": 0.3}, {"member": "Ge", "note": "Its charge is +1 at the core and +1 in the perfect crystal. Its record lists doubts.", "r²SCAN": 0.76, "HSE06": 0.78, "dielectric-dependent r²SCAN hybrid": 0.78}, {"member": "As", "note": "Its charge is +2 at the core and +1 in the perfect crystal. Its record lists doubts.", "r²SCAN": 1.38, "HSE06": 1.51, "dielectric-dependent r²SCAN hybrid": 1.44}, {"member": "Cd", "note": "Its charge is +1 at the core and −1 in the perfect crystal. Its record lists doubts."}, {"member": "Sn", "note": "Its charge is +1 at the core and +1 in the perfect crystal. Its record lists doubts.", "r²SCAN": 0.61, "HSE06": 0.64, "dielectric-dependent r²SCAN hybrid": 0.63}, {"member": "Au", "note": "Its charge is 0 at the core and −1 in the perfect crystal.", "r²SCAN": 1.06, "HSE06": 1.17, "dielectric-dependent r²SCAN hybrid": 1.11}]}]}